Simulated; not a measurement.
{"formula": "NaTlSr2Cl6", "space_group": "R3", "property": "spin–orbit splittings at the band edges", "method": {"name": "r²SCAN with spin–orbit coupling", "program": "dft", "known_error": "In our tests on 11 semiconductors with no atom heavier than tellurium, r²SCAN's split-off energies were typically 5% under the measured ones (in Carrier and Wei, arXiv:cond-mat/0403409), while its gaps are usually too narrow, and its spin splittings have had only one test against measurement (Sakano et al., arXiv:1205.3005)."}, "notes": ["The bands, and so the gap, were made self-consistent with spin–orbit coupling, with no atom moved.", "Coordinates of k are in the reciprocal axes of the conventional cell.", "The remaining notes are on the crystal's structure and ground state.", "Without spin–orbit coupling, the gap in r²SCAN+rVV10 of a halide of Tl or Pb is typically about 10% too narrow.", "With spin–orbit coupling a gap in r²SCAN+rVV10 is usually too narrow, so it needn't be nearer the real one than the gap without."], "values": {"r²SCAN_gap_without_the_coupling_eV": 4.75, "r²SCAN_gap_with_the_coupling_eV": 4.47, "valence_top_at": "near k = (0.04, 0.04, 1.5)", "conduction_bottom_at": "near k = (0.04, 0.04, 1.5)", "valence_spin_splitting_meV": 3, "valence_spin_splitting_coefficient_α_eV_Å": "under 0.05", "conduction_spin_splitting_meV": 38, "conduction_spin_splitting_coefficient_α_eV_Å": 0.27}, "structure": {"cell": {"a": 7.432, "c": 19.345}, "sites": [["Na", "3a", 0, 0, 0], ["Tl", "3a", 0, 0, 0.4827], ["Sr", "3a", 0, 0, 0.2039], ["Sr", "3a", 0, 0, 0.6941], ["Cl", "9b", 0.0193, 0.3544, 0.2707], ["Cl", "9b", 0.0753, 0.7126, 0.7676]], "relaxed_in": "r²SCAN+rVV10", "starting_structure": "a calculated one from the Alexandria database"}, "ground_state": {"method": "r²SCAN+rVV10", "program": "dft", "energy_above_hull_meV_per_atom": 78, "magnetic_order": "none"}, "notes_on_the_results": {"notes": ["Without the coupling, the conduction edge at the zone-boundary point k = (0, 0, 1.5) has three levels within 1.38 eV. With it, the second pair of levels there lies 1.33 eV higher than the first, and the third 1.83 eV higher. The closest fit to one threefold level has a split-off energy of 902 meV. That doesn't count as a value, since levels so far apart may be unrelated, and fit by chance.", "Without the coupling, the valence edge isn't a threefold level that lies clear of the other bands, so it gets no split-off energy.", "Spins at the valence edge: the band's two branches lie 2.7 meV apart. The edge lies 0.070 Å⁻¹ from the zone-boundary point k = (0, 0, 1.5), where time reversal makes them meet, and under 1 meV higher than the band there. Near that point they have no splitting that is linear in k, or one with a coefficient under 0.05 eV Å. The fit gives about 0.019, which is too small to be resolved here.", "Spins at the conduction edge: the band's two branches lie 38 meV apart. The edge lies 0.070 Å⁻¹ from the zone-boundary point k = (0, 0, 1.5), where time reversal makes them meet, and 7.9 meV lower than the band there. Near that point they part by 2αk, with a linear coefficient α of 0.27 eV Å across [0 0 1] and next to nothing along it. The spins circle round the point at right angles to k, in Rashba's pattern. Their component along any one axis makes up at most 50% of their squared length, with each direction of k weighted by its splitting squared. Rashba's pattern makes up 93% of the spins' squared length, with the same weights."]}, "run_times": {"this_property": ["r²SCAN single point, 2 runs (10 atoms): 11 s (3×3×3 k-mesh) and 23 s (5×5×5 k-mesh) on 4 vCPUs (Intel Xeon).", "r²SCAN single point with band energies, 2 runs (10 atoms, 3×3×3 k-mesh): 11 s (bands at 3 k-points) and 29 s (bands at 41 k-points) on 4 vCPUs (Intel Xeon).", "r²SCAN+SOC single point with band energies (10 atoms, 3×3×3 k-mesh, with a search for the band edges over many further k-points): 44 s on 16 vCPUs (Intel Xeon).", "Together these used 17 vCPU-minutes."]}}